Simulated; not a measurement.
{"step": "Ti(CH3CH(CH3)O)4* + H* → Ti(CH3CH(CH3)O)3* + CH3CH(CH3)OH*", "face": "TiN(100)", "about": "Part of a network of reactions for the thermal atomic layer deposition of TiN on itself. The slab was cut from the crystal at rev-vdW-DF2's lattice (a = 4.230 Å), and is 6.4 Å thick, with its lowest 50% of atoms held and N and Ti outermost. In rev-vdW-DF2 it had the lowest surface energy of 6 endings with the film's own formula, of 6 low-index faces that aren't polar, each in its smallest cell. In rev-vdW-DF2's tests of this slab with Cl, CO and an adatom, a finer k-mesh than the energies' moved an energy of adsorption by up to 0.03 eV (1.4%), a wider cell (where the site was the same) by 0.010 eV (0.5%), and more held layers by 0.12 eV (6.2%), where the percentages are of those energies' mean size. Its low work function can bring the program's warning of density in the vacuum, but 7.5 Å more vacuum moved the energies of NH₃, NH₂ and Br by under 0.001 eV (0.1% of their binding). Vibrations are taken on a rigid slab, so by the reduced mass the stretch of a bond to one of its N, other than H's, can be a quarter or more too low.", "method": "Plane-wave PAW DFT in our DFT code. rev-vdW-DF2 made the structures and vibrations, from starts that learned potentials proposed, and r²SCAN+rVV10, optB88-vdW and RPBE are single points on those structures. optB88-vdW is close kin to rev-vdW-DF2, so their agreement shows little, and RPBE has no dispersion, so it binds large fragments too weakly. A star marks what is adsorbed. Each fragment is alone in its cell on a clean face, where a film that grows is crowded and rough. Energies are electronic, with no zero-point energy unless they say so. The slab is Ti60N60, with its lowest 60 atoms held, in a cell of 1.34 nm² by 25 Å, with a dipole correction. Its k-mesh is 2×2 shifted for structures and 2×2 shifted for energies, which are extrapolated from a Gaussian smearing of 0.2 eV. Each energy had a search for lower electronic states. rev-vdW-DF2's also tested for a magnet, and the other methods have spin only where it found one. Wavenumbers are with the slab held still, so by the reduced mass the stretch of a bond to one of its atoms is too low, by up to about half where that atom is much the lighter. Reactants and products are each at their lowest found, and apart, from runs that aren't among those timed here. For a metal complex that any cycle doses, a whole silane, H2, O2, O3 and N2O, that is only among the forms in which it lands from the gas. Atoms count as bonded within 1.22 times the sum of their covalent radii plus 0.1 Å, and hollows of different stacking aren't told apart.", "search": "The learned potential PET-MAD began 18 scans and 40 guesses with the bonds half made, and refined the lowest. Another learned potential climbed from 32 copies of the lowest tops. DFT tried 3 of the lowest paths, and a lower one may exist. Moves between sites and conformers are taken to be faster than the step. One calculator jumped between all these structures, which is the likely cause of any warning on its trajectory's energy.", "known_errors": ["Against 15 barriers of small molecules on Ru, Rh, Ir and NiAl, derived from measurements (three are those of functionals that match molecular beams, one of them RPBE), the mean absolute error was 0.41 eV (46% of the mean size) in rev-vdW-DF2, 0.50 (55%) in r²SCAN+rVV10, 0.35 (39%) in optB88-vdW and 0.16 (18%) in RPBE. On average rev-vdW-DF2 put the 7 from the gas 0.56 eV (77%) too low, the 5 splittings on the surface 0.29 eV (31%) too low and the 3 recombinations 0.28 eV (22%) too high. In rev-vdW-DF2, 29 differences between them of over 0.2 eV (0.87 on average) were 58% off, and 86% had the right sign. So rev-vdW-DF2 missed our pass mark (0.2 eV and 25%, with differences under 50% off and 85% right in sign). RPBE met it. Trends between faces are barely tested. No measured case had a halogen, a precursor or a large ligand, or was on Mo or a silicide.", "In all 26 whole reactions that were checked against tabulated enthalpies (of metal halides, carbonyls and RuO₄), all four methods put the way from the gaseous precursor to the film too far uphill, by a mean 1.6 to 1.9 eV a molecule (47% to 57% of the mean size). Their spread doesn't show this error, and how it's shared among the steps is unknown.", "A random 162 steps were searched again on PET-MAD alone, about three times as hard and from another seed. In rev-vdW-DF2 its top was over 0.1 eV lower (about 14% of a typical barrier) in 24, and that much higher in 11. Only 10 of the lower ones were converged saddles that lead to the products, and those were at most 0.5 eV lower.", "As a test of the program alone, VASP made r²SCAN+rVV10 single points on the same structures for 1099 steps of smaller fragments without spin. Its barriers differed from our DFT code's by a mean 0.004 eV (0.6% of their mean size), and by at most 0.03."], "outcome": "The top is a saddle that was converged on DFT's forces, with a negative curvature along its mode. DFT relaxations from its two sides gave the structures before and after it. Those could stop at 0.05 eV/Å, so either may be a shelf and no true minimum. It's the highest point of a path of several stages, not all of which DFT followed.", "top_above_the_reactants_eV": {"rev-vdW-DF2": 1.64, "r²SCAN+rVV10": 2.01, "optB88-vdW": 1.78, "RPBE": 1.14, "range": "0.87 eV, 53% of their mean size (0.37 eV without RPBE)"}, "reaction_energy_eV": {"rev-vdW-DF2": 1.48, "r²SCAN+rVV10": 1.95, "optB88-vdW": 1.73, "RPBE": 0.42, "range": "1.53 eV, 110% of their mean size (0.47 eV without RPBE)", "signs": "agree"}, "rates": {"about": "By transition-state theory, at kT/h over the highest in free energy of the top and the two sides, with no tunnelling, diffusion or count of equivalent paths. Where two fragments meet, a constant is per site, and is to be multiplied by both coverages. The adsorbate's atoms vibrate harmonically on a rigid slab, with imaginary modes and those under 50 cm⁻¹ raised to that, which understates the entropy of what is loosely bound.", "°C": [200, 300, 400], "forward": {"rev-vdW-DF2_zero_point_change_to_the_top_eV": 0.13, "rev-vdW-DF2_prefactor_over_the_top_at_300_°C_per_s": "1.2e+14", "log10_rate_constant_per_s": {"rev-vdW-DF2": [-4.9, -1.5, 0.8], "r²SCAN+rVV10": [-8.8, -4.8, -2.0], "optB88-vdW": [-6.4, -2.8, -0.2], "RPBE": [0.4, 2.9, 4.6], "range": [9.2, 7.7, 6.6], "range_without_RPBE": [3.9, 3.3, 2.8]}}, "backward": {"rev-vdW-DF2_zero_point_change_to_the_top_eV": -0.02, "rev-vdW-DF2_prefactor_over_the_top_at_300_°C_per_s": "9.1e+10", "log10_rate_constant_per_s": {"rev-vdW-DF2": [9.4, 9.7, 9.9], "r²SCAN+rVV10": [10.4, 10.5, 10.6], "optB88-vdW": [10.6, 10.6, 10.7], "RPBE": [3.4, 4.7, 5.6], "range": [7.2, 5.9, 5.1], "range_without_RPBE": [1.2, 0.9, 0.8]}}}, "in_rev-vdW-DF2": {"apart": {"Ti(CH3CH(CH3)O)4*": "Ti to 1 N and 4 Ti; O to 1 Ti (×4)", "H*": "H to 1 Ti", "Ti(CH3CH(CH3)O)3*": "Ti to 1 N and 4 Ti; O to 1 Ti (×2)", "CH3CH(CH3)OH*": "O to 1 Ti"}, "along_the_path": {"before": {"eV_against_the_top_on_the_structures_mesh": -0.51, "parting_Ti1–O34_Å": 2.37, "forming_O34–H46_Å": 1.0, "bonded": "Ti to 1 N and 4 Ti; O to 1 Ti (×4)"}, "top": {"eV_against_the_top_on_the_structures_mesh": 0.0, "parting_Ti1–O34_Å": 3.91, "forming_O34–H46_Å": 0.99, "bonded": "Ti to 1 N and 4 Ti; O to 1 Ti (×3)"}, "after": {"eV_against_the_top_on_the_structures_mesh": -0.09, "parting_Ti1–O34_Å": 4.49, "forming_O34–H46_Å": 0.99, "bonded": "Ti to 1 N and 4 Ti; O to 1 Ti (×4)"}}, "at_the_top": {"bonds_to_the_slab_Å": {"Ti1–N(s)": [1.93], "Ti1–Ti(s)": [2.69, 2.94, 2.96, 3.32], "O12–Ti(s)": [2.21], "O23–Ti(s)": [2.15], "O45–Ti(s)": [2.29]}, "own_bonds_Å": {"C2–C6": 1.53, "C6–C8": 1.52, "Ti1–O12": 1.94, "C6–O12": 1.42, "C13–C17": 1.52, "C17–C19": 1.52, "Ti1–O23": 1.91, "C17–O23": 1.43, "C24–C28": 1.52, "C28–C30": 1.52, "C28–O34": 1.45, "C35–C39": 1.53, "C39–C41": 1.52, "Ti1–O45": 1.98, "C39–O45": 1.44}, "bader_charge_e": -0.38, "bader_charges_e": {"Ti1": 1.75, "C2": 0.01, "C6": 0.54, "C8": 0.01, "O12": -1.19, "C13": 0.01, "C17": 0.53, "C19": 0.02, "O23": -1.16, "C24": 0.03, "C28": 0.49, "C30": 0.02, "O34": -1.13, "C35": 0.01, "C39": 0.51, "C41": 0.01, "O45": -1.18}, "work_function_eV": {"clean": 3.18, "with_it": 2.18}, "d_band_centre_of_the_bonded_atoms_when_clean_eV": 0.79, "largest_move_of_a_slab_atom_Å": 0.17, "wavenumbers_cm-1": "55i 48 50 55 59 68 71 75 81 86 95 103 109 116 121 130 135 143 149 155 173 196 219 225 228 233 241 256 269 277 281 294 319 338 342 371 388 397 401 416 434 482 484 493 513 546 580 596 809 814 827 830 887 891 893 905 909 909 912 913 922 925 937 953 1078 1091 1097 1108 1110 1112 1113 1116 1132 1142 1144 1149 1240 1297 1298 1305 1309 1310 1312 1326 1327 1332 1334 1340 1344 1350 1350 1353 1366 1414 1418 1419 1421 1424 1428 1429 1431 1436 1438 1440 1441 1450 1451 1455 1463 2825 2831 2851 2896 2903 2923 2923 2928 2929 2931 2932 2935 2983 2988 2991 2993 2994 2997 2999 3002 3004 3005 3007 3008 3010 3010 3015 3017 3425", "structure_Å": "Ti1 0.00 0.00 1.93; C2 -0.10 2.27 4.44; H3 0.52 1.46 4.85; H4 -1.10 1.87 4.21; H5 -0.20 3.05 5.21; C6 0.55 2.84 3.17; H7 -0.08 3.67 2.79; C8 1.96 3.36 3.45; H9 2.59 2.54 3.84; H10 1.93 4.17 4.18; H11 2.41 3.74 2.52; O12 0.59 1.83 2.17; C13 3.80 -0.51 3.05; H14 4.43 -1.00 2.28; H15 4.38 -0.52 3.98; H16 3.62 0.54 2.76; C17 2.49 -1.25 3.24; H18 2.01 -0.84 4.15; C19 2.68 -2.75 3.42; H20 1.72 -3.26 3.54; H21 3.31 -2.96 4.30; H22 3.19 -3.17 2.53; O23 1.60 -1.01 2.14; C24 -3.85 2.65 3.46; H25 -4.65 3.07 2.84; H26 -2.89 2.94 3.01; H27 -3.92 3.11 4.46; C28 -3.98 1.14 3.56; H29 -3.16 0.74 4.17; C30 -5.32 0.72 4.15; H31 -6.14 1.11 3.53; H32 -5.41 -0.38 4.18; H33 -5.43 1.11 5.18; O34 -3.86 0.59 2.23; C35 -1.03 -1.77 4.55; H36 -1.01 -2.56 5.32; H37 0.00 -1.38 4.47; H38 -1.69 -0.97 4.91; C39 -1.53 -2.32 3.22; H40 -0.85 -3.13 2.88; C41 -2.94 -2.86 3.34; H42 -2.98 -3.68 4.07; H43 -3.64 -2.07 3.67; H44 -3.29 -3.26 2.37; O45 -1.48 -1.29 2.21; H46 -3.25 -0.19 2.21; Ti(s) -2.20 1.33 -0.17; Ti(s) 0.82 2.04 -0.02; Ti(s) -1.43 -1.69 -0.04; Ti(s) 1.60 -0.97 -0.01; N(s) -0.30 0.18 0.03"}}, "notes": ["Whatever has over nine atoms other than H is in a wider cell than the rest. Each energy is taken against its own cell's clean slab."], "run_times": ["a search for a fragment's poses with the learned potential PET-MAD (165 atoms): 2,953 s on 16 vCPUs (AMD EPYC).", "a search for a step's saddles with the learned potential PET-MAD (166 atoms): 3,734 s on 16 vCPUs (AMD EPYC).", "rev-vdW-DF2 search for a saddle and its ends in our DFT code, with the learned potential PET-MAD choosing the steps (166 atoms): 1,833 s on 16 vCPUs (AMD EPYC).", "rev-vdW-DF2 relaxation of a slab in our DFT code (120 atoms): 53 s on 16 vCPUs (AMD EPYC).", "rev-vdW-DF2 single point on a slab in our DFT code, with a search for lower electronic states, 3 runs (120 to 166 atoms): 85 to 949 s each on 16 vCPUs (AMD EPYC, Intel Xeon).", "r²SCAN+rVV10 single point on a slab in our DFT code, with a search for lower electronic states, 2 runs (120 to 166 atoms): 297 to 422 s each on 16 vCPUs (Intel Xeon).", "optB88-vdW single point on a slab in our DFT code, with a search for lower electronic states, 2 runs (120 to 166 atoms): 63 to 116 s each on 16 vCPUs (AMD EPYC, Intel Xeon).", "RPBE single point on a slab in our DFT code, with a search for lower electronic states, 2 runs (120 to 166 atoms): 45 to 73 s each on 16 vCPUs (Intel Xeon).", "searches for saddles and their ends with a learned potential, and not DFT (166 atoms): 33 s on one shared H100.", "rev-vdW-DF2 force constants of an adsorbate by finite differences in our DFT code, 8 runs (166 atoms): 877 to 2,326 s each on 16 vCPUs (AMD EPYC, Intel Xeon)."]}